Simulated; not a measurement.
{"formula": "MnPd14In", "space_group": "P4/mmm", "property": "altermagnetism and spin splitting", "method": {"name": "r²SCAN", "program": "dft", "known_error": "Its classing of a given order agreed with a second analysis for all 137 antiferromagnets in our tests, so it is as sure as the calculated order and structure."}, "notes": ["The remaining notes are on the crystal's structure and ground state.", "r²SCAN can give a metal moments that are too large, or that the real one lacks, and can choose the wrong order."], "structure": {"cell": {"a": 5.562, "c": 7.85}, "sites": [["Mn", "1a", 0, 0, 0], ["Pd", "1b", 0, 0, 0.5], ["Pd", "1d", 0.5, 0.5, 0.5], ["Pd", "2e", 0, 0.5, 0.5], ["Pd", "2f", 0, 0.5, 0], ["Pd", "8r", 0.2479, 0.2479, 0.2494], ["In", "1c", 0.5, 0.5, 0]], "relaxed_in": "r²SCAN", "starting_structure": "a calculated one from the Alexandria database"}, "values": {"is_altermagnet": false, "largest_spin_moment_within_a_sphere_μB": 4.24}, "ground_state": {"method": "r²SCAN", "program": "dft", "energy_above_hull_meV_per_atom": 9, "magnetic_order": "antiferromagnetic"}, "notes_on_the_results": {"notes": ["In the calculated order, spins are parallel out to 5.56 Å, and opposed in all of the Mn–Mn pairs at 7.85 Å and in none at 7.87 Å. The real crystal's pattern can be another.", "It isn't an altermagnet, since a translation takes one spin's atoms to the other's, which makes the two spins' bands the same at every k-point. None of the orders that were searched is one."]}}